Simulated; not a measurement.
{"formula": "Cs2Co3RhF12", "space_group": "C2/m", "property": "orbital make-up of the electronic states", "method": {"name": "r²SCAN+U (U = 2.3 eV on Co), with Löwdin's projections of the states", "program": "our DFT code", "known_error": "In our tests on eleven compounds of Cr to Ni, VASP's U, which acts on other orbitals than our DFT code's, gave the d states 1 to 9 points more of the valence edge, in one made the lowest empty state another band's, and moved the d states' centre up by up to 0.4 eV and the anion's p down by up to 0.6 in the five where those were compared, while another choice of orbitals often changes a share by 10 to 60% of itself."}, "notes": ["Our DFT code projects the states on free atoms' orbitals, made orthogonal by Löwdin's method, and our own script averages over energy, so counts and shares are approximate.", "A shell's centre is the mean energy of the middle 80% of its filled states, over all its element's atoms, and its marks are the means around their 10% and 90% points. Its count includes its share of the bonds, so a formally empty shell has one too.", "What a shell has below the lowest energy that is counted, as in the 2s bands of N, O and F, is left out, so its count can be short.", "Energies are from the Fermi level, and states are counted down to −12 eV, or −17 for Cs 5p. A shell may have gaps between its marks, so its centre is a mean and needn't be a level. Weight in a distant band can pull a mark far out, and the centre too.", "The U lowers the filled states of the shell that it acts on and raises the empty ones, so these figures depend on its size.", "Densities of states are of both spins, and are converged to about 5%, except beside narrow peaks and in dips. Those at the Fermi level are averaged over about 0.1 eV, so beside a steep edge they take in its tail.", "The empty d shell of Cs isn't projected on, though those of Ca, Sr and Ba are. So the other atoms' figures take in part of that weight, and can read up to about a fifth higher than they would beside one of those three.", "The rest of the states lies in shells that aren't named, such as most elements' outer s, or in no orbital, as between the atoms. Most metals' empty p shells aren't projected on, so their neighbours' counts and shares take in part of that weight.", "These states are calculated without spin–orbit coupling, which would split Cs 5p.", "The remaining notes are on the crystal's structure and ground state.", "r²SCAN+U can choose the wrong magnetic order, or give one to a crystal that really has none.", "With a U, an order of the d orbitals can distort a crystal far more than it really does."], "caution": "The crystal's structure or ground state is in some doubt; see the notes after the results.", "structure": {"cell": {"a": 12.696, "b": 7.328, "c": 7.405, "beta": 125.09}, "sites": [["Cs", "4i", 0.3789, 0, 0.64], ["Co", "2a", 0, 0, 0], ["Co", "4e", 0.25, 0.25, 0], ["Rh", "2c", 0, 0, 0.5], ["F", "4i", 0.0702, 0, 0.3222], ["F", "4i", 0.3165, 0, 0.0632], ["F", "8j", 0.1233, 0.1936, 0.0676], ["F", "8j", 0.125, 0.1969, 0.6719]], "relaxed_in": "r²SCAN+U (U = 2.3 eV on Co)", "starting_structure": "a calculated one from the Alexandria database"}, "values": {"filled_shells": {"Cs 5p": {"electrons_per_atom": 6.0, "centre_eV": -6.99, "lower_mark_eV": -7.2, "upper_mark_eV": -6.0}, "Co 3d": {"electrons_per_atom": 7.0, "centre_eV": -3.45, "lower_mark_eV": -6.5, "upper_mark_eV": -0.6}, "Rh 4d": {"electrons_per_atom": 7.0, "centre_eV": -2.14, "lower_mark_eV": -6.5, "upper_mark_eV": -0.3}, "F 2p": {"electrons_per_atom": 5.7, "centre_eV": -4.3, "lower_mark_eV": -6.4, "upper_mark_eV": -2.4}}, "states_at_the_fermi_level_per_eV_per_atom": 0.45, "mean_states_per_eV_per_atom_in_ranges_from_the_fermi_level": {"−1.5 to 0 eV": 0.45, "−0.3 to 0 eV": 0.36, "0 to 0.3 eV": 0.18, "0 to 1.5 eV": 0.036}, "shares_at_the_fermi_level_percent": {"Co 3d": 74, "F 2p": 17, "Rh 4d": 8, "the rest": 1}, "states_at_the_fermi_level_per_eV_per_atom_of_its_element": {"Co 3d": 2.0, "Rh 4d": 0.66, "F 2p": 0.12}}, "ground_state": {"method": "r²SCAN+U", "program": "our DFT code", "energy_above_hull_meV_per_atom": 7, "magnetic_order": "ferrimagnetic", "kind_of_order_is_decided_in_this_method": false}, "notes_on_the_results": {"notes": ["Within 1.5 eV of the Fermi level the density of states, per eV and atom and averaged over about 0.1 eV, is highest (1.22) at −0.45 eV. It stays above half of that from −0.58 to −0.28 eV. Within 1.5 eV of the Fermi level it is lowest (0.000) at +1.15 eV.", "The remaining notes are on the crystal's structure and ground state.", "The crystal's structure is within 0.1 Å of space group R-3m.", "The crystal's relaxation began in space group R-3m with 18 atoms in the primitive cell, and didn't keep that symmetry.", "The magnetic order is undecided, since the lowest states are too close to rank with confidence.", "The electrons with a U may settle in several states, and this is the lowest that a search found in this cell.", "The ground state's Fermi level lies about 0.2 eV below a gap of about 2.0 eV, with 1 hole between them for every 18 atoms.", "The crystal comes out as a metal with its U, which suits insulators: a U favours moments, and an order of charges or orbitals that would open a gap can be missed."]}, "run_times": {"this_property": ["Our DFT code, r²SCAN+U single point with density of states (18 atoms, 6×6×6 k-mesh, 11×11×11 k-mesh for the density of states, spin-polarised): 4.1 min on 16 vCPUs (Intel Xeon)."]}}